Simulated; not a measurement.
{"formula": "MnCo3", "space_group": "I4/mmm", "property": "magnetic ground state among collinear orders", "method": {"name": "r²SCAN", "program": "dft", "known_error": "On metals of V to Ni other than oxides and halides in our tests, it told rightly whether a magnet has a net moment or is an antiferromagnet in 82 of 96, made strong magnets' net moments 14% too large on average, and gave moments to 13 of 22 that have no magnetic order. Its competing phases and elements may have used any of our builds. Put on one zero, their energies agreed within 0.13 meV per atom in nine of ten, but about one magnetic run in fifty ended in another state."}, "notes": ["The moments are spins alone, and a site's is that within a sphere whose radius is about 0.4 of its atom's shortest bond.", "A label such as Co1 counts that element's sites, in the structure's order.", "Moments that are too large can reverse the polarisation's sign, as they do in iron.", "r²SCAN puts the magnetic metals Cr, Fe and Co too low in energy beside many of their compounds, so one that has been made can seem unstable, most of all where that element is among its competing phases.", "In our tests r²SCAN made most magnetic metals' net moments too large, a few by over half. A weak moment can be several times too large, and even a large one may not be real."], "caution": "Some of these results are doubtful; see the notes after them.", "structure": {"cell": {"a": 4.019, "c": 11.407}, "sites": [["Mn", "4e", 0, 0, 0.1256], ["Co", "4c", 0, 0.5, 0], ["Co", "4d", 0, 0.5, 0.25], ["Co", "4e", 0, 0, 0.3763]], "relaxed_in": "r²SCAN", "starting_structure": "a calculated one from the Alexandria database"}, "values": {"magnetic_order": "ferromagnetic", "kind_of_order_is_decided_in_this_method": true, "net_moment_μB_per_formula_unit": 9.06, "magnetisation_T": 2.29, "site_moments_μB": {"Mn": 3.34, "Co1": 1.95, "Co2": 1.93, "Co3": 2.18}, "spin_polarisation_at_fermi_level_percent": -64, "list_of_orders": [{"order": "parallel spins", "energy_meV_per_magnetic_atom": 0}, {"order": "spins opposed in half of the Co1–Co3 pairs at 2.46 Å, half of the Co2–Mn pairs at 2.46 Å and all of the Co1–Co2 pairs at 2.85 Å", "energy_meV_per_magnetic_atom": 274}, {"order": "parallel spins on Mn, Co1 and Co3 with Co2 opposed", "energy_meV_per_magnetic_atom": 279}, {"order": "spins opposed in all of the Co1–Co3 pairs at 2.46 Å, all of the Co2–Mn pairs at 2.46 Å and all of the Co1–Co2 pairs at 2.85 Å", "energy_meV_per_magnetic_atom": 308}, {"order": "Co opposed to Mn (spins opposed in none of the Co1–Co3 pairs at 2.46 Å, all of the Co2–Mn pairs at 2.46 Å and none of the Co1–Co2 pairs at 2.85 Å)", "energy_meV_per_magnetic_atom": 327}]}, "measured": ["Measured on Co0.75Mn0.25 (alloy, Fm-3m): ordered moment 0.21 μB (for Mn, average moment).", "Measured on Co0.75Mn0.25 (alloy, Fm-3m): saturation moment per atom 0.5 μB (magnetisation)."], "ground_state": {"method": "r²SCAN", "program": "dft", "energy_above_hull_meV_per_atom": 7}, "notes_on_the_results": {"notes": ["By their coarse meshes of k-points, the list's energies can be several meV off.", "The polarisation is averaged over about 0.1 eV, and is negative since it favours the minority spin.", "The crystal's relaxation moved far from the starting structure.", "This is the lowest state found from 27 collinear starts. The list's distances and energies, per Mn or Co atom, are from rougher runs with fewer k-points, on the structure relaxed from parallel spins. With the two compared states relaxed and with the full k-points, the best other state (spins opposed in half of the Co1–Co3 pairs at 2.46 Å, half of Co2–Mn at 2.46 Å and none of Co1–Co2 at 2.85 Å) lies 251 meV per Mn or Co atom higher. The list leaves out further states, from +280 up."]}}